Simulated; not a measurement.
{"formula": "NiRh4Ir4", "space_group": "I4/mmm", "property": "Bader charges", "method": {"name": "r²SCAN, with Bader's analysis of the density", "program": "our DFT code", "known_error": "In our tests on over 100 crystals, our DFT code's and VASP's mean charges of an element differed by 0.01 e in the median, and by about 0.3 e at most, in perchlorates, where our DFT code's match a calculation with all the electrons."}, "notes": ["A Bader charge is not an oxidation state: in a salt it's usually smaller, and in an alloy it also counts how the atoms share the space.", "Our own script averages the atoms' charges, and gives any maximum of the density on a bond between two like atoms of a non-metal or metalloid to those atoms.", "Electrons between the atoms, as in an electride, count as an atom's unless the density has a maximum there.", "The values leave out spin–orbit coupling."], "caution": "The crystal's structure or ground state is in some doubt; see the notes after the results.", "structure": {"cell": {"a": 8.046, "c": 3.786}, "sites": [["Ni", "2a", 0, 0, 0], ["Rh", "8i", 0.3301, 0, 0], ["Ir", "8h", 0.334, 0.334, 0]], "relaxed_in": "r²SCAN", "starting_structure": "a calculated one from the Alexandria database"}, "values": {"mean_charges_e": {"Ni": 0.3, "Rh": 0.04, "Ir": -0.12}, "mean_basin_volumes_Å3": {"Ni": 9.8, "Rh": 13.2, "Ir": 14.9}}, "ground_state": {"method": "r²SCAN", "program": "our DFT code", "energy_above_hull_meV_per_atom": 20, "magnetic_order": "antiferromagnetic", "kind_of_order_is_decided_in_this_method": false}, "notes_on_the_results": {"notes": ["The remaining notes are on the crystal's structure and ground state.", "The magnetic order is undecided, since the lowest states are too close to rank with confidence. DFT often gives a metal weak moments that the real one lacks, so this one's may not be real."]}, "run_times": {"this_property": ["Our DFT code, r²SCAN single point with Bader charges (18 atoms, 324 k-points, spin-polarised): 76 s on 16 vCPUs (AMD EPYC)."]}}